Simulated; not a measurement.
{"material": "amorphous Hf₆₂Ti₃₈ oxide", "family": "amorphous high-κ oxides", "design": {"base": "Hf", "second": "Ti", "second_percent": 38, "third": null, "third_percent": 0, "fourth": null, "fourth_percent": 0, "nitrogen": 0}, "nominal_atomic_percent": {"Hf": 20.67, "O": 66.67, "Ti": 12.67}, "method": "One cell of this glass, which learned potentials quenched from the melt and DFT then relaxed. One cell's values scatter about the glass's. Springs kept the hot anions from pairing. So fast a quench leaves more disorder than a real glass has, and the composition may really crystallise or unmix. VASP then calculated the cells in r²SCAN+rVV10 at one k-point, without spin. A learned potential proposes how the ions follow a strain or a field, and directions in which it slides are pinned. That can leave one cell's modulus a fifth too high. The moduli are Voigt's averages, an upper bound. Neighbours are counted within 1.32 times the cation's usual distance to its three nearest anions, and their means are over the cations. The mean bond length averages each kind of bond's median. The formation energy is from the elements' crystals and molecules, with no correction. The electrons' responses are plain r²SCAN's. The spectrum is of independent electrons on a finer mesh, with the empty bands raised by HSE06's shift. Tauc's line is fitted where α is 30,000 to 200,000 per cm, and no gap is given where it ends well below the cells' lowest transitions. The index is at 633 nm, from ε∞ in a finite field, with that spectrum's dispersion.", "check_against_measurements": {"summary": "Against measurements on dense films and bulk glasses of oxides and oxynitrides, this method's mean error, and its root-mean-square error in a change, were: density 1% low and 5% (45 cases); Young's modulus 18% low and 21% (29 cases); index 1% high and 3% (34 cases); dielectric constant κ 3% low and 37% (76 cases); Tauc gap 13% low and 23% (31 cases, and 1 with no value). Over amorphous materials of all sorts, they were 1% high and 2% for 50 bond lengths, and 1% high and 13% for 53 coordination numbers. No formation energy or thermal conductivity was compared.", "properties": {"density": {"bar": "met", "least_change_taken_as_resolved": "12%"}, "Young's modulus": {"bar": "missed, with an error in a change of 21% (23% among films), against a bar of 11% and 64% for predicting no change", "least_change_taken_as_resolved": "26%"}, "refractive index": {"bar": "missed, with an error in a change of 4.1% among films, against a bar of 3.5% and 19% for predicting no change", "least_change_taken_as_resolved": "7%"}, "dielectric constant κ": {"bar": "missed, with an error in a change of 37% (45% among films), against a bar of 15% and 90% for predicting no change", "least_change_taken_as_resolved": "57%"}, "Tauc gap": {"bar": "missed, with an error in a change of 23%, against a bar of 9% and 39% for predicting no change", "least_change_taken_as_resolved": "26%"}, "mean bond length": {"bar": "missed, with an error in a change of 2.7% among films, against a bar of 2% and 22% for predicting no change", "least_change_taken_as_resolved": "4%"}, "mean coordination number": {"bar": "missed, with an error in a change of 13% (15% among films), against a bar of 10% and 69% for predicting no change", "least_change_taken_as_resolved": "17%"}}}, "atoms_in_the_cell": {"Hf": 21, "O": 68, "Ti": 13}, "density_g_per_cm3": 7.31, "youngs_modulus_gpa": 136.084, "mean_coordination": 6.0, "mean_bond_length_angstrom": 2.044, "formation_energy_ev_per_atom": -3.546, "static_dielectric_constant": 21.565, "refractive_index": 2.189, "tauc_gap_ev": 4.246, "bulk_modulus_gpa": 116.881, "shear_modulus_gpa": 52.101, "electronic_dielectric_constant": 4.593, "hse06_gap_between_levels_at_gamma_ev": 4.15, "failures": [], "structure_from_the_learned_potential": {"cubic_cell_side_angstrom": 10.752, "positions_angstrom": {"Hf": [[9.495, 4.525, 7.095], [10.398, 0.141, 6.014], [9.749, 9.014, 0.134], [2.704, 6.334, 3.345], [5.867, 0.835, 8.32], [3.643, 2.094, 6.26], [2.674, 9.89, 4.983], [8.092, 2.069, 4.625], [5.645, 6.093, 1.516], [4.74, 1.799, 3.104], [0.908, 2.869, 3.563], [0.415, 5.272, 1.212], [1.821, 0.224, 8.607], [6.535, 9.988, 5.194], [10.666, 7.037, 5.531], [9.539, 1.781, 9.241], [2.17, 8.005, 0.204], [8.363, 6.33, 9.76], [0.55, 8.918, 2.891], [8.175, 3.83, 1.887], [8.059, 7.766, 2.805]], "O": [[0.249, 7.399, 10.322], [3.223, 8.973, 6.648], [8.757, 6.292, 5.985], [9.897, 7.575, 3.731], [5.539, 1.326, 10.331], [6.838, 4.57, 0.456], [5.724, 2.095, 6.662], [4.597, 3.199, 4.517], [5.568, 3.483, 8.926], [2.104, 4.277, 8.394], [8.43, 0.055, 5.516], [8.441, 1.69, 2.619], [10.386, 3.192, 8.17], [3.473, 2.731, 10.633], [6.122, 8.116, 2.18], [6.859, 7.39, 7.915], [10.176, 4.031, 2.601], [1.573, 9.022, 9.038], [4.725, 9.18, 4.328], [2.109, 5.979, 10.727], [9.133, 8.313, 9.061], [4.387, 4.916, 0.327], [1.287, 3.659, 0.378], [1.154, 7.089, 2.015], [4.905, 10.667, 1.893], [2.915, 0.262, 10.592], [3.724, 7.301, 1.822], [0.685, 10.202, 4.423], [3.727, 1.048, 8.066], [5.06, 6.908, 5.858], [3.894, 4.109, 6.732], [1.782, 0.472, 6.496], [7.483, 5.913, 2.513], [1.931, 3.069, 5.47], [7.297, 8.147, 4.786], [1.758, 4.695, 2.928], [5.936, 9.811, 9.489], [0.459, 1.479, 2.018], [5.954, 10.09, 6.977], [9.131, 0.106, 10.53], [10.468, 0.363, 7.999], [1.542, 6.721, 7.146], [2.638, 9.437, 2.876], [10.033, 6.105, 8.348], [9.367, 5.223, 0.379], [6.395, 4.92, 6.203], [9.111, 2.522, 0.381], [10.51, 8.684, 6.669], [2.977, 5.763, 5.328], [7.891, 4.766, 8.452], [0.866, 9.432, 0.938], [0.84, 1.376, 9.982], [1.636, 7.748, 4.497], [4.091, 8.694, 10.58], [9.403, 9.701, 2.205], [10.238, 1.913, 4.801], [4.689, 5.597, 3.368], [4.098, 7.07, 8.473], [6.346, 6.945, 10.4], [2.742, 2.11, 2.496], [7.641, 1.814, 8.483], [8.537, 7.643, 0.819], [7.531, 3.707, 3.762], [5.848, 2.731, 1.779], [8.266, 3.135, 6.35], [3.736, 0.787, 4.733], [0.253, 4.992, 5.75], [6.37, 0.947, 4.13]], "Ti": [[0.104, 7.762, 8.419], [2.733, 4.394, 10.103], [4.471, 8.965, 2.573], [6.72, 3.53, 7.537], [4.669, 10.539, 0.064], [3.412, 7.244, 6.814], [4.788, 4.917, 5.204], [9.53, 0.991, 1.443], [6.95, 6.801, 6.226], [2.032, 1.83, 0.67], [5.421, 3.316, 0.029], [1.984, 4.627, 6.609], [5.516, 7.995, 9.207]]}}, "structure_relaxed_by_dft": {"cubic_cell_side_angstrom": 10.743, "positions_angstrom": {"Hf": [[9.466, 4.615, 7.226], [10.417, 0.062, 5.966], [9.709, 9.01, 0.103], [2.692, 6.349, 3.369], [5.856, 0.863, 8.316], [3.627, 2.062, 6.208], [2.701, 9.864, 4.914], [8.138, 2.059, 4.639], [5.559, 6.05, 1.564], [4.789, 1.838, 3.082], [0.924, 2.827, 3.567], [0.461, 5.231, 1.272], [1.847, 0.228, 8.583], [6.533, 9.988, 5.151], [10.648, 7.02, 5.507], [9.544, 1.757, 9.21], [2.163, 8.008, 0.22], [8.088, 6.0, 9.97], [0.493, 8.882, 2.879], [8.159, 3.826, 1.916], [8.049, 7.747, 2.723]], "O": [[0.241, 7.434, 10.304], [3.229, 8.949, 6.597], [8.74, 6.329, 6.047], [9.869, 7.454, 3.686], [5.636, 1.308, 10.385], [6.934, 4.552, 0.278], [5.736, 2.063, 6.582], [4.578, 3.208, 4.508], [5.597, 3.284, 8.867], [2.122, 4.271, 8.403], [8.437, 0.029, 5.487], [8.399, 1.684, 2.616], [10.334, 3.34, 8.38], [3.505, 2.716, 10.627], [6.104, 8.067, 2.188], [6.862, 7.391, 7.982], [10.194, 3.956, 2.63], [1.686, 9.034, 9.051], [4.713, 9.165, 4.266], [2.09, 5.971, 10.713], [9.455, 8.86, 8.862], [4.42, 4.896, 0.27], [1.32, 3.629, 0.406], [1.165, 7.074, 2.007], [4.905, 10.704, 1.915], [2.922, 0.287, 10.578], [3.727, 7.201, 1.8], [0.739, 10.246, 4.315], [3.727, 1.084, 8.056], [5.031, 6.894, 5.949], [3.905, 4.082, 6.737], [1.852, 0.429, 6.433], [7.445, 5.867, 2.429], [1.926, 3.068, 5.47], [7.276, 8.113, 4.754], [1.761, 4.696, 2.961], [5.845, 9.812, 9.436], [0.481, 1.457, 2.005], [5.943, 10.116, 6.928], [9.091, 0.148, 10.573], [10.557, 0.514, 7.906], [1.488, 6.712, 7.167], [2.632, 9.332, 2.792], [9.732, 6.236, 8.515], [9.376, 5.194, 0.53], [6.415, 4.932, 6.144], [9.131, 2.56, 0.379], [10.563, 8.731, 6.505], [2.949, 5.774, 5.362], [7.755, 4.688, 8.432], [0.818, 9.432, 0.941], [0.829, 1.342, 10.001], [1.611, 7.754, 4.486], [4.111, 8.737, 0.017], [9.311, 9.544, 2.222], [10.251, 1.877, 4.77], [4.666, 5.595, 3.418], [4.029, 7.133, 8.554], [6.212, 6.908, 10.455], [2.767, 2.113, 2.491], [7.679, 1.726, 8.415], [8.442, 7.619, 0.668], [7.612, 3.733, 3.825], [5.913, 2.903, 1.795], [8.332, 3.156, 6.375], [3.762, 0.782, 4.662], [0.223, 4.977, 5.843], [6.381, 0.97, 4.107]], "Ti": [[0.07, 7.799, 8.464], [2.747, 4.386, 10.116], [4.454, 8.95, 2.491], [6.733, 3.475, 7.401], [4.656, 10.547, 0.08], [3.361, 7.243, 6.863], [4.765, 4.918, 5.237], [9.513, 1.073, 1.411], [6.946, 6.838, 6.236], [2.017, 1.809, 0.682], [5.435, 3.255, 10.699], [1.981, 4.622, 6.622], [5.517, 7.983, 9.198]]}}, "run_times": ["melt and quench on the learned potential PET-MAD-S 1.6, 6 runs (99 to 102 atoms): 4,121 to 4,817 s each on 4 vCPUs (Intel Xeon).", "r²SCAN+rVV10 relaxation in VASP, 6 runs (99 to 102 atoms): 651 to 1,808 s each on 16 vCPUs (AMD EPYC, Intel Xeon).", "r²SCAN response to a field in VASP, 4 runs (102 atoms): 1,065 to 2,160 s each on 16 vCPUs (AMD EPYC, Intel Xeon).", "r²SCAN+rVV10 force constants in VASP, 4 runs (102 atoms): 607 to 870 s each on 16 vCPUs (AMD EPYC, Intel Xeon).", "r²SCAN+rVV10 elastic constants in VASP, 6 runs (99 to 102 atoms): 1,079 to 1,830 s each on 16 vCPUs (AMD EPYC, Intel Xeon).", "HSE06 levels in VASP, 4 runs (102 atoms): 193 to 242 s each on 16 vCPUs (Intel Xeon).", "r²SCAN optical spectrum in VASP, 4 runs (102 atoms): 663 to 1,268 s each on 16 vCPUs (AMD EPYC, Intel Xeon)."]}